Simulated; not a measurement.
{"formula": "CoSn", "space_group": "P6/mmm", "property": "a calculation that gave no result", "of": {"calculation": "the Raman spectrum"}, "method": {"name": "the Raman spectrum, for the crystal as relaxed in r²SCAN", "program": "dft"}, "notes": ["The remaining notes are on the crystal's structure and ground state.", "r²SCAN puts the magnetic metals Cr, Fe and Co too low in energy beside many of their compounds, so one that has been made can seem unstable, most of all where that element is among its competing phases. r²SCAN puts grey tin, the reference for Sn, about 0.1 eV per atom too far below white tin, the metal (against the real difference in Mehl et al., arXiv:2010.07168). So a metal's formation energy can be about 0.1 eV too high for each Sn atom, as our fit to measured intermetallics also finds, with a wide scatter. That changes its energy above the hull only where elemental Sn is a competing phase.", "r²SCAN can give a metal moments that are too large, or that the real one lacks, and can choose the wrong order."], "caution": "The crystal's structure or ground state is in some doubt; see the notes after the results.", "structure": {"cell": {"a": 5.256, "c": 4.291}, "sites": [["Co", "3f", 0.5, 0, 0], ["Sn", "1a", 0, 0, 0], ["Sn", "2d", "1/3", "2/3", 0.5]], "relaxed_in": "r²SCAN", "starting_structure": "a calculated one from the Materials Project"}, "ground_state": {"method": "r²SCAN", "program": "dft", "energy_above_hull_meV_per_atom": 52, "magnetic_order": "antiferromagnetic"}, "notes_on_the_results": {"notes": ["The electrons settled in another magnetic state.", "The remaining notes are on the crystal's structure and ground state.", "A non-collinear magnetic order, of which none was calculated, is likely to be lower.", "In its magnetic order, a distortion strains the crystal by up to 1.7% and shifts atoms by up to 0.02 Å, which is averaged out in the structure that is given."]}, "run_times": {"this_calculation": ["r²SCAN finite-difference Γ-point phonons with their ground state (12 atoms, 480 k-points, spin-polarised): 34 min on 16 vCPUs (AMD EPYC)."]}}